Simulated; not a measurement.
{"formula": "TaTe3", "space_group": "P2_1/m", "property": "band gap", "method": {"name": "HSE06, without phonons or spin–orbit coupling, but for the values that name the coupling", "program": "dft", "known_error": "In our tests HSE06 closed several narrow gaps, of up to 0.3 eV, and an optical one of 0.75 eV. A zero can also be false where the real crystal has a lower symmetry."}, "notes": ["The calculation keeps the crystal's symmetry, so it could miss a gap that needs orbitals or charges to order, or atoms to pair."], "structure": {"cell": {"a": 10.725, "b": 3.713, "c": 11.546, "beta": 106.28}, "sites": [["Ta", "2e", 0.047, 0.25, 0.3294], ["Ta", "2e", 0.377, 0.25, 0.8076], ["Te", "2e", 0.1204, 0.25, 0.5994], ["Te", "2e", 0.4204, 0.25, 0.0801], ["Te", "2e", 0.5694, 0.25, 0.3576], ["Te", "2e", 0.7416, 0.25, 0.6175], ["Te", "2e", 0.7999, 0.25, 0.1371], ["Te", "2e", 0.9254, 0.25, 0.8503]], "relaxed_in": "r²SCAN+rVV10", "starting_structure": "a guess, made by putting other elements into another crystal's structure, and relaxing or resizing it with learned potentials"}, "values": {"band_gap_eV": 0.0, "band_gap_with_spin_orbit_eV": 0.0}, "ground_state": {"method": "r²SCAN+rVV10", "program": "dft", "energy_above_hull_meV_per_atom": 1, "band_gap_eV": 0.0, "band_gap_with_spin_orbit_eV": 0.0, "magnetic_order": "none"}, "notes_on_the_results": {"notes": ["The valence and conduction bands overlap, by at least 0.36 eV.", "When HSE06 is made self-consistent with spin–orbit coupling, any gap is still under 0.05 eV."]}, "run_times": {"this_property": ["HSE06 single point with band energies (16 atoms, 42 k-points, bands at 10 k-points): 7.7 min on 32 vCPUs (AMD EPYC).", "HSE06 single point (16 atoms, 42 k-points): 3.1 min on 32 vCPUs (AMD EPYC).", "HSE06+SOC single point with band energies (16 atoms, 42 k-points, bands at 5 k-points): 20 min on 8 vCPUs (AMD EPYC).", "Together these used 8.4 vCPU-hours."]}}